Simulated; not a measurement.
{"material": "amorphous SiO₂/largely crystalline HfO₂ with an oxide layer of 75% Sc and 25% Sm", "family": "dipole layers between amorphous silica and largely crystalline hafnia", "design": {"dopant": "Sm", "codopant": "Sc", "share": 75}, "added_cations_1e14_per_cm2": {"Sc": 5.44, "Sm": 1.81}, "method": "Learned potentials made this structure. NEP89 quenched the two films, and PET-MAD relaxed them, and then, with every mass set to 25 u, melted the middle of the stack at 5000 K, held it at 3200 K for 4.5 ps, cooled it to 1400 K in 9 ps and then to 100 K, and relaxed it. r²SCAN in our DFT code at 500 eV (PAW, Γ point, dipole correction) then relaxed it for up to 12 steps, towards 0.12 eV/Å. Atoms tagged 0 stayed where the potentials put them, and those tagged 2 moved as one body. The undoped stacks' and crystalline oxides' values were calculated beforehand in our DFT code, with the same PAW files. A threshold shift is the vacuum step of a blank, which is the same stack with a layer of HfO₂, less this stack's. The learned potential is poor for open 4f shells, so it melted Y in place of Sm, and only the DFT relaxation tells the two apart. There Sm is trivalent, with its 4f electrons held in the core, so their levels are left out of the gap.", "check_against_measurements": "This method missed its check: for six elements, differences between mean shifts were 0.32 V off, where 0.25 was allowed and predicting no change gives 0.44. That supports a large change's direction, and not its size. The other quantities are unchecked. Measured with Sc alone, in other stacks: −0.05 V for a whole film of its oxide, with fixed charge taken out (Adachi et al., ECS Transactions 11(4), 157, 2007). No measured shift was compared for Sm.", "limits": "There is no silicon channel, gate metal or fixed charge, and the layer was put at the interface by hand. The potentials have no explicit long-range electrostatics. PET-MAD's energies favour large dipoles more than r²SCAN's do, so it probably exaggerates differences between layers. The slab's free faces can set its gap. The melt's height is fixed by an assumed volume for each oxide, which the added thickness mostly repeats.", "note": "This is one small glass. Its step scatters from glass to glass by 0.6 to 1.2 V, depending on the layer, so only the mean of many is a prediction. A state's shares are as our DFT code divides it among the atoms, and another division would give other shares.", "caution": "Some of these results are doubtful; see the notes after them.", "zero_of_the_shifts": "The blank only adds HfO₂ to HfO₂, which should shift nothing, yet its vacuum step lies 0.26 ± 0.05 V from that of the stack with no layer, for an unknown cause. So the zero of these shifts is unsure by about that much, and those from the blank were mostly more negative than the measured ones. This layer's mean shift is negative from the blank and positive from the stack with no layer, so the calculation doesn't show which way it moves a threshold.", "threshold_shift_of_all_cells_V": {"mean": -0.193, "standard_error": 0.064, "cells": 128, "mean_from_the_stack_with_no_layer": 0.072}, "r2SCAN": {"vacuum_step_hafnia_less_silica_eV": -0.996, "slab_gap_eV": 4.377, "highest_filled_state_shares": {"O": 0.94, "Si": 0.01, "Hf": 0.02, "Sc": 0.02, "Sm": 0.01}, "lowest_empty_state_shares": {"O": 0.44, "Si": 0.0, "Hf": 0.51, "Sc": 0.03, "Sm": 0.02}, "threshold_shift_V": -0.4, "largest_force_left_eV_per_angstrom": 0.096, "dopants": {"Sc": {"effective_coordination_number": 4.39, "oxygen_bond_angstrom": 2.041, "share_of_its_oxygens_on_Si": 0.48, "share_of_its_oxygens_on_Hf": 0.43}, "Sm": {"effective_coordination_number": 5.55, "oxygen_bond_angstrom": 2.325, "share_of_its_oxygens_on_Si": 0.15, "share_of_its_oxygens_on_Hf": 0.77}}, "Si_O_Si_bridges": 42, "oxygens_on_one_Si": 12, "O_O_bonds": 0}, "structure_from_the_learned_potentials": {"cell_angstrom": [10.5, 10.5, 29.0], "elements": "O O Si O Si O O O O O Si Si O O O O O O O Si O O Si O O O O O Si O O O O Si O Si O Si O O Si O O O Si O O O Si O Si Si Si Si Si O O O O O O O O O Si Si Si Si O Si O Si O O O Hf O O O O O O O Hf Hf O O O O O Hf Hf O O O O O O Hf Hf O O Hf O Hf O O Hf Hf O Hf Hf O O Hf O Hf O O Hf O O O O O O Hf O Hf O O Hf O O O Hf O Hf Hf O O Hf Hf O O Sc Sc Sc O Sc O Sc O O Sc O O O Sm O O O Sm O", "tags": "11101100100001111100010011001010101110101001101101000000001100000111111121221212111222211121221111211111122112211222122221212222112211121122211211111111111111111111", "positions_angstrom": [[0.263, 2.579, 11.894], [10.318, 4.156, 9.672], [1.338, 0.73, 9.436], [2.556, 7.418, 8.813], [7.624, 1.674, 12.346], [8.687, 1.38, 13.508], [2.048, 0.667, 7.986], [3.734, 3.728, 6.053], [1.323, 9.64, 9.947], [0.396, 8.59, 7.769], [4.088, 7.032, 8.463], [5.14, 9.681, 6.934], [4.251, 5.845, 7.376], [1.364, 0.237, 12.694], [4.599, 9.247, 12.507], [8.92, 4.425, 11.994], [0.54, 7.244, 10.252], [2.584, 7.004, 11.871], [7.866, 5.01, 7.664], [4.957, 4.532, 6.737], [5.914, 10.472, 8.136], [8.292, 10.418, 9.329], [1.022, 4.642, 8.627], [4.654, 8.32, 7.673], [6.835, 3.055, 12.86], [6.258, 9.104, 10.329], [7.579, 8.41, 7.964], [7.849, 2.363, 8.403], [7.522, 4.564, 12.752], [9.134, 9.117, 5.892], [6.484, 0.554, 12.148], [1.551, 3.405, 7.715], [6.778, 4.398, 9.971], [1.189, 8.236, 9.117], [7.149, 8.556, 12.745], [1.626, 6.155, 10.915], [3.572, 7.248, 16.388], [7.139, 3.821, 8.483], [4.411, 4.707, 11.48], [9.204, 5.132, 5.521], [2.29, 7.094, 15.418], [6.347, 9.361, 5.858], [3.873, 10.435, 6.261], [2.137, 5.192, 9.666], [4.356, 8.532, 13.965], [7.524, 7.031, 5.777], [6.663, 5.772, 11.993], [10.343, 1.356, 9.225], [2.306, 0.413, 6.403], [2.16, 1.54, 10.566], [7.704, 5.474, 6.115], [7.001, 9.549, 8.959], [0.225, 5.644, 5.908], [2.143, 3.384, 6.173], [7.676, 8.526, 6.339], [5.615, 3.677, 7.954], [6.231, 4.824, 5.709], [2.024, 1.841, 5.669], [5.051, 6.547, 9.712], [8.332, 1.965, 10.923], [0.423, 7.21, 5.452], [0.58, 5.734, 7.502], [1.295, 9.807, 5.737], [1.266, 4.502, 5.344], [0.193, 8.676, 6.177], [5.636, 5.35, 10.697], [10.321, 4.008, 11.332], [8.743, 1.447, 9.451], [0.868, 5.116, 11.891], [6.143, 9.472, 11.918], [2.533, 2.598, 13.185], [1.647, 1.728, 12.156], [9.222, 6.894, 21.822], [4.084, 5.504, 19.96], [7.472, 9.647, 23.595], [5.725, 8.358, 23.215], [4.051, 0.284, 19.993], [2.227, 4.374, 21.632], [3.883, 8.305, 19.354], [3.976, 1.964, 23.654], [9.079, 2.308, 17.412], [4.048, 2.996, 19.613], [4.02, 1.846, 15.963], [9.229, 3.115, 23.22], [0.474, 0.53, 22.121], [5.73, 4.366, 21.635], [0.478, 1.964, 23.649], [5.642, 0.201, 17.918], [0.364, 0.24, 19.83], [5.838, 2.816, 17.722], [9.223, 8.359, 23.214], [9.23, 9.315, 19.429], [3.97, 9.648, 23.589], [7.474, 7.206, 23.642], [2.436, 0.24, 17.929], [9.218, 7.849, 17.936], [0.717, 8.278, 19.346], [7.5, 8.2, 19.856], [7.474, 5.775, 22.115], [7.419, 1.498, 18.216], [7.385, 0.323, 20.002], [2.179, 5.716, 14.616], [5.741, 9.425, 19.544], [7.559, 2.998, 19.628], [2.218, 9.594, 19.547], [3.971, 7.208, 23.641], [3.974, 4.404, 23.587], [3.986, 1.628, 18.032], [9.364, 1.542, 15.36], [0.47, 9.649, 23.586], [3.973, 5.777, 22.115], [7.571, 6.741, 18.407], [7.466, 5.512, 20.015], [7.478, 1.962, 23.656], [3.975, 0.53, 22.127], [0.476, 4.405, 23.583], [4.14, 6.704, 18.175], [5.728, 9.617, 21.637], [2.225, 6.897, 21.817], [5.729, 3.112, 23.222], [2.227, 1.644, 21.833], [8.272, 10.139, 17.822], [5.724, 6.89, 21.825], [9.141, 5.349, 18.005], [2.222, 9.62, 21.631], [9.226, 4.369, 21.632], [2.227, 3.116, 23.218], [5.727, 1.641, 21.84], [6.672, 9.596, 16.36], [7.813, 8.138, 15.517], [9.225, 1.645, 21.836], [7.476, 0.527, 22.128], [0.438, 5.507, 19.993], [5.835, 5.537, 17.98], [2.298, 5.738, 18.14], [2.223, 8.36, 23.211], [10.168, 10.412, 15.936], [5.767, 4.12, 19.496], [0.473, 5.779, 22.11], [7.479, 4.403, 23.59], [9.218, 9.62, 21.635], [9.307, 4.103, 19.544], [2.27, 4.196, 19.447], [0.475, 7.209, 23.637], [6.025, 8.127, 17.795], [1.396, 8.794, 12.605], [3.66, 5.397, 13.196], [2.566, 3.07, 15.113], [4.299, 4.152, 14.62], [9.876, 8.512, 15.485], [4.916, 6.992, 13.879], [6.961, 7.071, 13.95], [2.724, 8.374, 14.291], [7.233, 1.099, 15.914], [0.386, 6.64, 18.216], [10.439, 8.269, 13.671], [0.502, 3.047, 19.454], [0.623, 2.454, 15.589], [0.706, 1.626, 17.787], [7.551, 5.12, 14.264], [0.937, 7.433, 16.27], [5.201, 9.336, 15.078], [5.788, 2.921, 15.383], [2.433, 2.992, 17.712]]}, "structure_after_r2SCAN": {"cell_angstrom": [10.5, 10.5, 29.0], "elements": "O O Si O Si O O O O O Si Si O O O O O O O Si O O Si O O O O O Si O O O O Si O Si O Si O O Si O O O Si O O O Si O Si Si Si Si Si O O O O O O O O O Si Si Si Si O Si O Si O O O Hf O O O O O O O Hf Hf O O O O O Hf Hf O O O O O O Hf Hf O O Hf O Hf O O Hf Hf O Hf Hf O O Hf O Hf O O Hf O O O O O O Hf O Hf O O Hf O O O Hf O Hf Hf O O Hf Hf O O Sc Sc Sc O Sc O Sc O O Sc O O O Sm O O O Sm O", "tags": "11101100100001111100010011001010101110101001101101000000001100000111111121221212111222211121221111211111122112211222122221212222112211121122211211111111111111111111", "positions_angstrom": [[0.316, 2.62, 11.902], [10.328, 4.161, 9.672], [1.341, 0.726, 9.426], [2.556, 7.418, 8.813], [7.642, 1.712, 12.235], [8.708, 1.37, 13.364], [2.048, 0.667, 7.986], [3.734, 3.728, 6.053], [1.324, 9.638, 9.955], [0.396, 8.59, 7.769], [4.088, 7.032, 8.463], [5.14, 9.681, 6.934], [4.251, 5.845, 7.376], [1.375, 0.281, 12.657], [4.6, 9.35, 12.392], [8.974, 4.491, 11.992], [0.518, 7.237, 10.222], [2.609, 7.06, 11.784], [7.866, 5.01, 7.664], [4.957, 4.532, 6.737], [5.914, 10.472, 8.136], [8.273, 10.43, 9.364], [1.022, 4.642, 8.627], [4.654, 8.32, 7.673], [6.866, 3.096, 12.753], [6.244, 9.061, 10.287], [7.579, 8.41, 7.964], [7.849, 2.363, 8.403], [7.547, 4.6, 12.677], [9.134, 9.117, 5.892], [6.493, 0.623, 11.974], [1.551, 3.405, 7.715], [6.806, 4.4, 9.967], [1.189, 8.236, 9.117], [7.16, 8.664, 12.69], [1.637, 6.181, 10.878], [3.714, 7.331, 16.198], [7.139, 3.821, 8.483], [4.451, 4.707, 11.425], [9.204, 5.132, 5.521], [2.397, 7.193, 15.274], [6.347, 9.361, 5.858], [3.873, 10.435, 6.261], [2.148, 5.194, 9.649], [4.39, 8.61, 13.834], [7.524, 7.031, 5.777], [6.705, 5.823, 11.931], [10.35, 1.335, 9.181], [2.306, 0.413, 6.403], [2.172, 1.561, 10.518], [7.704, 5.474, 6.115], [7.001, 9.549, 8.959], [0.225, 5.644, 5.908], [2.143, 3.384, 6.173], [7.676, 8.526, 6.339], [5.615, 3.677, 7.954], [6.231, 4.824, 5.709], [2.024, 1.841, 5.669], [5.076, 6.563, 9.688], [8.402, 2.06, 10.863], [0.423, 7.21, 5.452], [0.58, 5.734, 7.502], [1.295, 9.807, 5.737], [1.266, 4.502, 5.344], [0.193, 8.676, 6.177], [5.664, 5.368, 10.656], [10.366, 4.038, 11.332], [8.76, 1.453, 9.421], [0.914, 5.146, 11.877], [6.144, 9.541, 11.834], [2.665, 2.614, 13.068], [1.704, 1.756, 12.113], [9.418, 6.899, 21.573], [4.293, 5.522, 19.708], [7.668, 9.651, 23.347], [5.921, 8.362, 22.967], [4.244, 0.286, 19.76], [2.423, 4.379, 21.384], [4.068, 8.294, 19.146], [4.172, 1.969, 23.406], [9.195, 2.374, 17.16], [4.205, 3.017, 19.39], [4.243, 1.876, 15.775], [9.425, 3.12, 22.972], [0.67, 0.535, 21.873], [5.926, 4.37, 21.387], [0.674, 1.969, 23.4], [5.82, 0.21, 17.715], [0.564, 0.233, 19.609], [6.011, 2.814, 17.578], [9.419, 8.363, 22.966], [9.412, 9.315, 19.198], [4.166, 9.653, 23.341], [7.67, 7.211, 23.394], [2.668, 0.196, 17.696], [9.404, 7.867, 17.682], [0.895, 8.28, 19.118], [7.693, 8.196, 19.606], [7.67, 5.78, 21.867], [7.597, 1.508, 18.019], [7.578, 0.317, 19.771], [2.229, 5.828, 14.478], [5.916, 9.42, 19.32], [7.754, 3.009, 19.424], [2.416, 9.564, 19.316], [4.167, 7.213, 23.393], [4.17, 4.408, 23.339], [4.166, 1.631, 17.818], [9.505, 1.578, 15.159], [0.666, 9.654, 23.338], [4.169, 5.782, 21.867], [7.747, 6.763, 18.14], [7.644, 5.532, 19.75], [7.674, 1.967, 23.408], [4.171, 0.535, 21.879], [0.672, 4.41, 23.335], [4.338, 6.716, 17.939], [5.924, 9.621, 21.389], [2.421, 6.901, 21.569], [5.925, 3.117, 22.974], [2.423, 1.649, 21.585], [8.461, 10.152, 17.595], [5.92, 6.895, 21.577], [9.318, 5.367, 17.75], [2.418, 9.625, 21.383], [9.422, 4.374, 21.384], [2.423, 3.121, 22.969], [5.923, 1.646, 21.592], [6.787, 9.655, 16.15], [7.886, 8.125, 15.384], [9.421, 1.649, 21.588], [7.672, 0.532, 21.88], [0.62, 5.518, 19.748], [6.023, 5.524, 17.689], [2.491, 5.743, 17.902], [2.419, 8.365, 22.963], [10.32, 10.463, 15.744], [5.952, 4.136, 19.266], [0.669, 5.784, 21.862], [7.675, 4.407, 23.342], [9.414, 9.624, 21.387], [9.481, 4.122, 19.297], [2.445, 4.201, 19.2], [0.671, 7.214, 23.389], [6.172, 8.139, 17.587], [1.386, 8.838, 12.515], [3.686, 5.462, 13.105], [2.736, 3.043, 15.014], [4.347, 4.268, 14.549], [9.949, 8.54, 15.426], [4.952, 7.075, 13.701], [6.991, 7.129, 13.828], [2.771, 8.475, 14.166], [7.374, 1.116, 15.737], [0.565, 6.639, 17.992], [10.461, 8.26, 13.589], [0.678, 3.069, 19.23], [0.748, 2.5, 15.35], [0.851, 1.558, 17.563], [7.507, 5.111, 14.211], [1.085, 7.552, 16.152], [5.276, 9.386, 14.93], [6.027, 3.137, 15.243], [2.606, 2.987, 17.457]]}, "notes_on_the_results": {"known_limit": "Where our DFT code holds a lanthanide's 4f shell in the core, it uses pslibrary's PAW files with an added f projector. That projector was set by agreement with VASP, so a repeat in VASP isn't wholly independent. "}, "run_times": ["melt and quench of 2 cells with the learned potential PET-MAD, 64 runs (164 atoms): 2,531 to 5,647 s each on 4 vCPUs (AMD EPYC, Intel Xeon).", "r²SCAN relaxation in our DFT code, 128 runs (164 atoms): 131 to 772 s each on 16 vCPUs (AMD EPYC, Intel Xeon).", "HSE06 single point in our DFT code, 4 runs (164 atoms): 539 to 1,003 s each on 16 vCPUs (AMD EPYC, Intel Xeon)."]}